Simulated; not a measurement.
{"formula": "RbNaInF5", "space_group": "C2/c", "property": "effective masses", "method": {"name": "r²SCAN without spin–orbit coupling or phonons, as the bare bands' conductivity masses, averaged over each edge's carriers at 300 K", "program": "The DFT code and BoltzTraP2 26.3.1", "known_error": "We have no test on bands as narrow as its holes', whose masses depend strongly on the functional, and whose real carriers often hop as small polarons, while in our tests the electrons' masses of 12 semiconductors were 8% off HSE06's."}, "notes": ["A carrier's mass is the harmonic mean over directions.", "The distance to the next band is the least at one k-point, among the states within 0.1 eV of the edge.", "Values are capped at 50 mₑ. A heavier mass is only rough, and the interpolation's noise can make it far too light.", "Coordinates of k are in the reciprocal axes of the conventional cell.", "The remaining notes are on the crystal's structure and ground state.", "The gap of a halide in r²SCAN is typically 25 to 35% too narrow, by our tests."], "structure": {"cell": {"a": 7.158, "b": 10.484, "c": 8.038, "beta": 108.89}, "sites": [["Rb", "4e", 0, 0.3348, 0.25], ["Na", "4e", 0, 0.6814, 0.25], ["In", "4a", 0, 0, 0], ["F", "4e", 0, 0.062, 0.25], ["F", "8f", 0.0883, 0.1833, 0.5843], ["F", "8f", 0.2074, 0.4463, 0.9356]], "relaxed_in": "r²SCAN", "starting_structure": "a calculated one from the Alexandria database"}, "values": {"electron_mass_mₑ": 0.62, "electron_masses_by_direction_mₑ": {"at 9° from c": 0.58, "across that direction": 0.64}, "electron_density_of_states_mass_mₑ": 0.61, "effective_density_of_conduction_states_at_300_K_per_cm3": 1.2e+19, "conduction_bottom_at": "Γ", "distance_to_the_next_conduction_band_eV": 2.39, "hole_mass_mₑ": 18, "hole_masses_by_direction_mₑ": {"along a": 9.2, "along b": 18, "normal to the ab plane": "over 50"}, "hole_density_of_states_mass_mₑ": 20, "effective_density_of_valence_states_at_300_K_per_cm3": 2.2e+21, "valence_top_at": "zone-boundary point k = (0.5, 0.5, 0)", "distance_to_the_next_valence_band_eV": 0.0}, "ground_state": {"method": "r²SCAN", "program": "dft", "energy_above_hull_meV_per_atom": 43, "magnetic_order": "none"}, "notes_on_the_results": {"notes": ["Holes, whose edge lies at the zone-boundary point k = (0.5, 0.5, 0): 9.20 mₑ along a, 18.4 along b and 240 normal to the ab plane, with a harmonic mean of 17.9. Their density-of-states mass, with all bands and valleys, is 19.8 mₑ. At the edge's own wavevector, the next band lies 0.06 eV lower. Among the states within 0.1 eV of the edge, that vertical distance falls to zero."]}, "run_times": {"this_property": ["r²SCAN single point with band energies, 5 runs (16 atoms, 45 k-points): from 8 s (bands at 60 k-points) to 32 s (bands at 320 k-points) on 16 vCPUs (Intel Xeon), summing to 1.9 min.", "BoltzTraP2, band interpolation and Boltzmann transport (16 atoms, 15 bands, 444 irreducible k-points): 12 s on 4 vCPUs (Intel Xeon).", "Together these used 31 vCPU-minutes."]}}